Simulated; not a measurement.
{"formula": "BaLaS2", "space_group": "P6_3/mmc", "property": "plasma frequency and Fermi velocity", "method": {"name": "r²SCAN+rVV10", "program": "The DFT code and BoltzTraP2 26.3.1", "known_error": "In our tests on 28 metals, its plasma frequencies missed the measured ones by 13% in the median and were mostly too high, most of all in the magnets Fe and FeSn, at 1.7 and 2.6 times the measured."}, "notes": ["BoltzTraP2 interpolated the bands from 480 irreducible k-points. The sums over the Fermi surface are at 300 K, without spin–orbit coupling. The plasma frequency is Drude's, unscreened. All electrons are taken to have one mean free path λ, which isn't calculated. Correlations that make electrons heavier are left out."], "caution": "The crystal's structure or ground state is in some doubt; see the notes after the results.", "structure": {"cell": {"a": 4.241, "c": 14.543}, "sites": [["Ba", "2c", "1/3", "2/3", 0.25], ["La", "2a", 0, 0, 0], ["S", "4f", "1/3", "2/3", 0.6126]], "relaxed_in": "r²SCAN+rVV10", "starting_structure": "a calculated one from the Alexandria database"}, "values": {"plasma_frequency_eV": 3.38, "rms_fermi_velocity_1e5_m_per_s": 5.12, "resistivity_times_mean_free_path_1e-16_ohm_m2": 23.0, "lowest_plasma_frequency_eV": 3.35, "highest_plasma_frequency_eV": 3.42, "resistivity_times_mean_free_path_along_best_axis_1e-16_ohm_m2": 21.8, "resistivity_times_mean_free_path_along_worst_axis_1e-16_ohm_m2": 23.7}, "ground_state": {"method": "r²SCAN+rVV10", "program": "dft", "energy_above_hull_meV_per_atom": 50, "magnetic_order": "none"}, "notes_on_the_results": {"notes": ["The plasma frequency is 3.35 eV in the ab plane and 3.42 along c, with a root mean square of 3.38. On their own k-mesh, these sums have 0.47 states per eV and atom at the Fermi level.", "The resistivity times λ is 23.7 × 10⁻¹⁶ Ω m² in the ab plane and 21.8 along c, with a harmonic mean of 23.0.", "The remaining notes are on the crystal's structure and ground state.", "Another structure of this formula, one from Alexandria in space group R-3m, lies 23 meV per atom below the crystal."]}, "run_times": {"this_property": ["r²SCAN+rVV10 single point with band energies (8 atoms, 243 k-points, bands at 48 k-points): 16 s on 4 vCPUs (Intel Xeon).", "r²SCAN+rVV10 single point with band energies, 6 runs (8 atoms, 243 k-points): from 5 s (bands at 90 k-points) to 13 s (bands at 480 k-points) on 16 vCPUs, summing to 59 s.", "BoltzTraP2, band interpolation and Boltzmann transport, 4 runs (8 atoms, 3 bands): from 3 s (48 irreducible k-points) to 4 s (480 irreducible k-points) on 4 vCPUs (Intel Xeon), summing to 14 s.", "Together these used 18 vCPU-minutes."]}}